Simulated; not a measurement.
{"kind": "the pinning of a ferroelectric domain wall by a point defect", "material": "PbTiO₃", "phase": "the tetragonal perovskite (P4mm), whose non-polar parent is cubic", "condition": "a bulk crystal with a and b held at SrTiO₃'s measured lattice constant (doi:10.1007/s002690000103) and c relaxed, as in an epitaxial film", "wall": "180° wall on (100)", "defect": "F in place of O, with a charge of +1", "site": "at (0, 0.5, 0.5) of the non-polar parent's cell", "method": "Plane-wave PAW DFT at 0 K, with no applied field and no zero-point energy, in our DFT code, whose builds are named with the runs below. The main method is r²SCAN+rVV10, on whose forces the structures were relaxed. The periodic cell has 180 sites and two walls, and is 35 Å long. Its vectors are held at the clean cell's, midway through a step. The defect repeats every 7.8 Å along the wall, one to 65 Å², and every energy is for that area. A uniform background balances its charge, with no correction. Its images make a charged sheet, whose field can attract a wall that is more polarisable than a domain. One wall was put at 4 places, 3.9 Å apart. At each, the defect began on its own site, wherever the switching had carried that, and its diffusion wasn't searched. Deep in a domain the defect lies 11.7 Å or more from either wall. Each time DFT relaxed it, the learned potential PET-MAD then relaxed 11 shaken copies, and DFT tried the lowest other forms that it found, and those from the wall's other places, if any. A wall's stated distance leaves out any slide or lean of under a fifth of a step. At its lowest place, the host's moves and any empty site count from a clean cell whose wall lies only about there, which can shift them by 0.1 Å or more. A climbing elastic band joins each place to the next. It began on the clean wall's path, and on another too where PET-MAD found a lower one from other orders of the moving rows. The wall was held flat, so that all the rows of atoms in one plane reverse together, and PET-MAD proposed the band's steps. A wall that moves row by row meets lower barriers. The values in r²SCAN, PBEsol, LDA and HSE06 are single points on the main method's structures, which tend to agree better than separate relaxations would. In one test such points' barriers in the LDA and HSE06 changed by 15 mJ/m² with the cell's length, or about a fifth of a typical 180° wall's. Our DFT code's energies are on a shifted 3×3×1 k-mesh, where the relaxations and the images of the bands had 2×2×1, at a cutoff of 540 eV (510 in HSE06). Its search for lower electronic states was on for each of those points, which were closed shells, without spin.", "numerical_checks": "For 55 cases in AlN, GaN and ZnO, a cell of 1.5 or 2 times the area, with longer columns, changed 54 bindings by 0.012 eV on average (7% of their mean size, and 0.15 eV at most, though some under 0.04 eV rose by half or more), and one by 0.22 eV, or 46% (GaN's N vacancy with a charge of +3, which took another form in the wider cell). But the barrier through the defect, less the clean wall's, fell in 46 of the 47 that have one, on average by about 100% of its mean size, and in nine enough to change its sign. For three defects in PbTiO₃, at 2.25 times the area, those two changes were 27% and 87%. For six at HfO₂'s Pbca wall, at twice the area, they were 7% and 104%, and for a charged vacancy the second changed sign. At another of HfO₂'s (010) walls three bindings fell by 8 to 38%, most for a charged vacancy that had held the wall partway through a step. So barriers, and such bindings, hold only for the cell that is named. Other walls of fluorites, and the niobates, hadn't been compared so. In 16 cases VASP's bindings on the same structures differed by 4% on average. Three times as many shaken copies changed none of 15 defects in AlN, HfO₂ and PbTiO₃ by over 1 meV, but shakes can miss a lower form altogether. Only fluorites can have had such starts, and the method says if they did. ", "series": ["The 180° wall on (100), in PbTiO₃, a bulk crystal with a and b held at SrTiO₃'s measured lattice constant (doi:10.1007/s002690000103) and c relaxed, as in an epitaxial film, with a defect at (0, 0.5, 0.5) of the non-polar parent's cell, in a supercell of 180 sites, changing the defect"], "lab_check": "No measured barrier or binding energy was found, nor any directly measured wall energy, so those are unchecked. The check on walls' widths was missed. In the main method PbTiO₃'s 90° wall has a width 2ξ of 3.5 Å, against 10 to 15 Å imaged at room temperature (65 to 77% less), and its energy of 70 mJ/m² is 40% above an estimate from those images (both as quoted in arXiv:cond-mat/0109257). Its 180° wall on SrTiO₃'s lattice goes from −90% to +90% in 1.4 cells, against 2 to 3 (arXiv:2209.01912). BaTiO₃'s 90° wall couldn't be compared, since its unstrained tetragonal phase is unstable at 0 K. PbTiO₃'s c/a is 1.086 in the main method and 1.167 in plain r²SCAN, against 1.064 at room temperature (2 and 10% more; doi:10.1107/S2052520616005114). Fe paired with an oxygen vacancy pins walls more than Nb does, as the hardening of PZT suggests (PMC5458888).", "frame": "The wall lies in the xy plane, with the domain A above it and B below, and a step moves it upwards, so that B grows. From the non-polar parent, A's cations are shifted against its anions towards +x, and B's towards −x, and at a 90° wall both towards +z as well. A row is a line of atoms along x.", "meanings": "The binding energy is how far the lowest of the wall's places lies below the defect deep in the domain that it prefers. It's about zero or negative for a defect that repels the wall. The highest climb is the largest rise from any place to a later one as the wall passes, where steps beyond those calculated are taken to have the clean barrier.", "binding_energy_eV": {"r²SCAN+rVV10": 0.087, "r²SCAN": 0.087, "PBEsol": 0.077, "LDA": 0.081, "HSE06": 0.101}, "energy_deep_in_B_less_that_deep_in_A_eV": {"r²SCAN+rVV10": 0.0, "r²SCAN": 0.001, "PBEsol": 0.0, "LDA": 0.0, "HSE06": 0.001}, "clean_wall's_barrier_eV": {"r²SCAN+rVV10": 0.335, "r²SCAN": 0.349, "PBEsol": 0.336, "LDA": 0.379, "HSE06": 0.417}, "barrier_of_the_step_through_the_defect_upwards_and_downwards_eV": {"r²SCAN+rVV10": [0.375, 0.317], "r²SCAN": [0.39, 0.331], "PBEsol": [0.37, 0.317], "LDA": [0.415, 0.36], "HSE06": [0.474, 0.405]}, "highest_climb_to_pass_the_defect_upwards_and_downwards_eV": {"r²SCAN+rVV10": [0.422, 0.421], "r²SCAN": [0.436, 0.436], "PBEsol": [0.413, 0.413], "LDA": [0.46, 0.46], "HSE06": [0.519, 0.518]}, "agreement": "The methods agree on the sign of the defect's binding energy to the wall, and span 24% of the largest value. The methods agree on the sign of the barrier of the step through the defect, as the mean of its two directions, less the clean wall's, and span 68% of the largest value. The methods agree on the sign of the highest climb to pass the defect, in the harder direction, less the clean wall's barrier, and span 25% of the largest value.", "as_the_wall_passes": {"states": ["defect deep in A", "wall 3.9 Å below the defect", "top of band 1", "wall 0.0 Å below the defect", "top of band 2", "wall 3.9 Å above the defect", "top of band 3", "wall 7.8 Å above the defect", "defect deep in B"], "energies_eV": {"r²SCAN+rVV10": [0.0, -0.031, 0.283, -0.087, 0.289, -0.028, 0.319, -0.003, 0.0], "r²SCAN": [0.0, -0.031, 0.297, -0.087, 0.303, -0.027, 0.333, -0.003, 0.001], "PBEsol": [0.0, -0.027, 0.287, -0.077, 0.293, -0.023, 0.322, -0.003, 0.0], "LDA": [0.0, -0.028, 0.327, -0.081, 0.334, -0.026, 0.361, -0.003, 0.0], "HSE06": [0.0, -0.034, 0.367, -0.101, 0.374, -0.031, 0.401, -0.003, 0.001]}}, "in_r²SCAN+rVV10": {"clean_wall_energy_mJ_per_m2": 177, "single_domain": {"lattice_Å": {"a": 3.905, "c": 4.133}, "tensile_stress_GPa": {"a": 1.4, "c": 0.0}, "change_of_polarisation_as_the_wall_passes_by_Berry_phases_µC_per_cm2": 180.6}, "deep_in_A": {"F in place of O": {"distances_to_the_nearest_counter_ions_Å": [2.11, 2.11, 2.65, 2.65, 3.16, 3.16], "Bader_charge": -0.82}, "furthest_move_of_a_host_atom": "Ti, by 0.15 Å"}, "deep_in_B": {"F in place of O": {"distances_to_the_nearest_counter_ions_Å": [2.11, 2.11, 2.65, 2.65, 3.16, 3.16], "Bader_charge": -0.82}, "furthest_move_of_a_host_atom": "Ti, by 0.15 Å"}, "at_the_lowest_of_the_wall's_places": {"F in place of O": {"distances_to_the_nearest_counter_ions_Å": [2.09, 2.09, 2.85, 2.85, 2.97, 2.97], "Bader_charge": -0.82}, "furthest_move_of_a_host_atom": "Pb, by 0.21 Å"}}, "from_the_last_filled_level_to_the_first_empty_one_on_the_k-mesh_deep_in_A_deep_in_B_and_at_the_lowest_place_eV": {"r²SCAN+rVV10": [2.45, 2.45, 2.42], "HSE06": [3.34, 3.34, 3.3], "with_the_walls_and_no_defect": {"r²SCAN+rVV10": 2.45, "HSE06": 3.34}}, "structure_in_r²SCAN+rVV10": {"about": "The atoms within 3.9 Å of the defect at the lowest of the wall's places, in Å from it.", "atoms": ["F 0.000 0.000 0.000", "Ti 0.115 0.060 2.087", "Ti -0.115 0.060 -2.088", "O 1.922 -0.009 1.885", "O -1.923 -0.010 -1.886", "O -0.098 -1.941 1.925", "O 0.098 -1.940 -1.926", "O -0.095 1.935 1.959", "O 0.094 1.935 -1.961", "Pb -2.178 -1.838 -0.142", "Pb 2.179 -1.838 0.139", "O -2.138 0.005 1.925", "O 2.137 0.005 -1.927", "Pb 2.095 2.110 0.105", "Pb -2.093 2.111 -0.105", "O 0.000 3.838 0.000"]}, "run_times": ["r²SCAN+rVV10 relaxation of the unit cell in our DFT code, with starts or steps proposed by the learned potential PET-MAD, and its Berry phases, 2 runs (5 atoms): 31 to 37 s each on 8 vCPUs (AMD EPYC).", "r²SCAN+rVV10 relaxations and elastic bands of a clean wall in our DFT code, with starts or steps proposed by the learned potential PET-MAD (45 atoms): 1,074 s on 8 vCPUs (AMD EPYC).", "r²SCAN+rVV10 single points in our DFT code, with a search for lower electronic states (45 atoms): 263 s on 8 vCPUs (AMD EPYC).", "r²SCAN+rVV10 relaxations and elastic bands of the clean wall in the defect's cell, in our DFT code, with starts or steps proposed by the learned potential PET-MAD (180 atoms): 1,959 s on 16 vCPUs (AMD EPYC).", "r²SCAN+rVV10 relaxations of the defect with the wall at one place, in our DFT code, with starts or steps proposed by the learned potential PET-MAD, 6 runs (180 atoms): 202 to 1,257 s each on 16 vCPUs (AMD EPYC 9755, AMD EPYC 9R45, Intel Xeon 6975P-C, Intel Xeon Platinum 8488C).", "r²SCAN+rVV10 relaxations in our DFT code, where the defect's forms at the wall's places differed, from each other's: 12 s on 16 vCPUs (Intel Xeon).", "r²SCAN+rVV10 elastic bands of one step of the wall, in our DFT code, with starts or steps proposed by the learned potential PET-MAD, 3 runs (180 atoms): 940 to 2,024 s each on 16 vCPUs (AMD EPYC, Intel Xeon).", "r²SCAN+rVV10 single points in our DFT code, with a search for lower electronic states, 2 runs (180 atoms): 2,057 to 3,894 s each on 16 vCPUs (AMD EPYC, AMD EPYC 9755).", "r²SCAN single points in our DFT code, with a search for lower electronic states, 2 runs (180 atoms): 1,977 to 2,716 s each on 16 vCPUs (AMD EPYC, Intel Xeon 6975P-C).", "PBEsol single points in our DFT code, with a search for lower electronic states, 2 runs (180 atoms): 1,201 to 1,221 s each on 16 vCPUs (Intel Xeon, Intel Xeon 6975P-C).", "LDA single points in our DFT code, with a search for lower electronic states, 2 runs (180 atoms): 327 to 1,195 s each on 16 vCPUs (AMD EPYC, Intel Xeon 6975P-C).", "HSE06 single points in our DFT code, with a search for lower electronic states, 2 runs (180 atoms): 246 to 455 s each on one H100."]}